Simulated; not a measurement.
{"formula": "RbLi2PuBr6", "space_group": "R3", "property": "effective masses", "method": {"name": "r²SCAN+rVV10 without spin–orbit coupling or phonons, as the bare bands' conductivity masses, averaged over each edge's carriers at 300 K", "program": "The DFT code and BoltzTraP2 26.3.1"}, "notes": ["A carrier's mass is the harmonic mean over directions.", "The distance to the next band is the least at one k-point, among the states within 0.1 eV of the edge.", "The masses are averaged over magnetic domains.", "A density-of-states mass is that of one band with both spins which would hold as many carriers.", "The moments are held in their order, which a real crystal may have lost at 300 K. Another order, even of nearly the same energy, can halve or double a heavy mass.", "Values are capped at 50 mₑ. A heavier mass is only rough, and the interpolation's noise can make it far too light.", "In reality an actinide's 5f bands are much changed by spin–orbit coupling and by correlation, which are left out, so the figures for any edge that is made of them are only a rough guide.", "Coordinates of k are in the reciprocal axes of the conventional cell.", "The remaining notes are on the crystal's structure and ground state.", "A partly filled 5f shell has several states in r²SCAN, and a calculation can end in one that is up to 0.1 eV per atom above the lowest, with another gap and another ranking of the magnetic orders.", "r²SCAN puts the filled 5f levels of plutonium too high and the empty ones too low, so the real gap may be much wider than r²SCAN's, as it was by 1.5 to 2 eV in our tests of three dioxides.", "With spin–orbit coupling a gap in r²SCAN+rVV10 is usually too narrow, so it needn't be nearer the real one than the gap without.", "r²SCAN+rVV10 can choose the wrong magnetic order, or give one to a crystal that really has none."], "caution": "Some of these results are doubtful; see the notes after them.", "values": {"electron_mass_mₑ": "over 50", "electron_masses_by_direction_mₑ": {"in the ab plane": "over 50", "along c": "over 50"}, "electron_density_of_states_mass_mₑ": 12, "effective_density_of_conduction_states_at_300_K_per_cm3": 1.1e+21, "conduction_bottom_at": "zone-boundary point k = (0, 0.5, 1)", "distance_to_the_next_conduction_band_of_its_spin_eV": 0.05, "distance_to_the_conduction_bottom_of_the_other_spin_eV": 1.68, "hole_mass_mₑ": "over 50", "hole_masses_by_direction_mₑ": {"in the ab plane": "over 50", "along c": "over 50"}, "hole_density_of_states_mass_mₑ": 23, "effective_density_of_valence_states_at_300_K_per_cm3": 2.7e+21, "valence_top_at": "zone-boundary point k = (0, 0.5, 1)", "distance_to_the_next_valence_band_of_its_spin_eV": 0.12, "distance_to_the_valence_top_of_the_other_spin_eV": 1.47}, "structure": {"cell": {"a": 7.286, "c": 19.345}, "sites": [["Rb", "3a", 0, 0, 0], ["Li", "3a", 0, 0, 0.2194], ["Li", "3a", 0, 0, 0.7315], ["Pu", "3a", 0, 0, 0.5343], ["Br", "9b", 0.0028, 0.3634, 0.4709], ["Br", "9b", 0.1072, 0.7706, 0.3009]], "relaxed_in": "r²SCAN+rVV10", "starting_structure": "a calculated one from the Alexandria database"}, "ground_state": {"method": "r²SCAN+rVV10", "program": "dft", "energy_above_hull_meV_per_atom": 56, "magnetic_order": "ferromagnetic", "kind_of_order_is_decided_in_this_method": false}, "notes_on_the_results": {"notes": ["Electrons, whose edge lies at the zone-boundary point k = (0, 0.5, 1): 73 mₑ in the ab plane and 53 along c, with a harmonic mean of 65. Their density-of-states mass, that of one band with both spins which would hold as many carriers as all their valleys do, is 12.4 mₑ. At the edge's own wavevector, the next band of its spin lies 0.11 eV higher. Among the states within 0.1 eV of the edge, that vertical distance falls to about 0.05 eV. The other spin's edge lies about 1.68 eV higher.", "Holes, whose edge lies at the zone-boundary point k = (0, 0.5, 1): 430 mₑ in the ab plane and 6000 along c, with a harmonic mean of 620. Their density-of-states mass, that of one band with both spins which would hold as many carriers as all their valleys do, is 22.8 mₑ. At the edge's own wavevector, the next band of its spin lies 0.14 eV lower. Among the states within 0.1 eV of the edge, that vertical distance falls to about 0.12 eV. The other spin's edge lies about 1.47 eV lower.", "HSE06 puts the valence top at Γ, so the holes' masses may differ from these.", "The gap of these bands, 1.07 eV, is well under HSE06's, 3.40, so their edges may be other states than the real ones, or have other shapes.", "The remaining notes are on the crystal's structure and ground state.", "Started from a learned potential's guess instead, DFT relaxes the crystal into another form, with space group R-3 and 34.31 Å³ per atom, which is 10 meV per atom lower, and which the energy above the hull doesn't count.", "The ground state's moments on plutonium are the spins alone, without the orbital moments that spin–orbit coupling brings. The real moments on plutonium, and their order, may be quite different, or they may vanish.", "The magnetic order is undecided, since the lowest states are too close to rank with confidence.", "A distortion to a lower symmetry strains the crystal by up to 0.4% and shifts atoms by up to 0.04 Å, which is averaged out in the structure that is given."], "on_the_method": {"known_error": "We have no test on magnets or on bands as narrow as its electrons' and holes', whose masses depend strongly on the functional, and whose real carriers often hop as small polarons."}}, "run_times": {"this_property": ["r²SCAN+rVV10 single point with band energies, 5 runs (10 atoms, 5×5×5 k-mesh, spin-polarised): from 2.6 min (bands at 40 k-points) to 4.5 min (bands at 320 k-points) on 16 vCPUs (Intel Xeon), summing to 18 min.", "BoltzTraP2, band interpolation and Boltzmann transport (10 atoms, 6 bands, 112 irreducible k-points): 3 s on 4 vCPUs (AMD EPYC).", "Together these used 4.9 vCPU-hours."]}}